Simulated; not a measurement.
{"step": "SiF3* → SiF2* + F*", "face": "Ir(211)", "about": "Part of a network of reactions for the thermal atomic layer deposition of Ir on itself. The slab was cut from the crystal at rev-vdW-DF2's lattice (a = 3.859 Å), and is 8.5 Å thick, with its lowest 50% of atoms held. It has (111) terraces three atoms wide, between (100) steps. In rev-vdW-DF2's tests of this slab with Cl, CO and an adatom, a finer k-mesh than the energies' moved an energy of adsorption by up to 0.008 eV (0.4%), a wider cell (where the site was the same) by 0.009 eV (0.5%), and more held layers by 0.02 eV (1.2%), where the percentages are of those energies' mean size.", "method": "Plane-wave PAW DFT in our DFT code. rev-vdW-DF2 made the structures and vibrations, from starts that learned potentials proposed, and r²SCAN+rVV10, optB88-vdW and RPBE are single points on those structures. optB88-vdW is close kin to rev-vdW-DF2, so their agreement shows little, and RPBE has no dispersion, so it binds large fragments too weakly. A star marks what is adsorbed. Each fragment is alone in its cell on a clean face, where a film that grows is crowded and rough. Energies are electronic, with no zero-point energy unless they say so. The slab is Ir72, with its lowest 36 atoms held, in a cell of 1.09 nm² by 25 Å, with a dipole correction. Its k-mesh is 2×2 shifted for structures and 3×3 shifted for energies, which are extrapolated from a Gaussian smearing of 0.2 eV. Each energy had a search for lower electronic states. rev-vdW-DF2's also tested for a magnet, and the other methods have spin only where it found one. Wavenumbers are with the slab held still, so by the reduced mass the stretch of a bond to one of its atoms is too low, by up to about half where that atom is much the lighter. Reactants and products are each at their lowest found, and apart, from runs that aren't among those timed here. Atoms count as bonded within 1.22 times the sum of their covalent radii plus 0.1 Å, and hollows of different stacking aren't told apart.", "search": "The learned potential PET-MAD began 18 scans and 40 guesses with the bonds half made, and refined the lowest, which it also tried at 24 other places. Another learned potential climbed from 32 copies of the lowest tops. DFT tried 4 of the lowest paths, and a lower one may exist. Moves between sites and conformers are taken to be faster than the step. One calculator jumped between all these structures, which is the likely cause of any warning on its trajectory's energy.", "known_errors": ["Against 15 barriers of small molecules on Ru, Rh, Ir and NiAl, derived from measurements (three are those of functionals that match molecular beams, one of them RPBE), the mean absolute error was 0.41 eV (46% of the mean size) in rev-vdW-DF2, 0.50 (55%) in r²SCAN+rVV10, 0.35 (39%) in optB88-vdW and 0.16 (18%) in RPBE. On average rev-vdW-DF2 put the 7 from the gas 0.56 eV (77%) too low, the 5 splittings on the surface 0.29 eV (31%) too low and the 3 recombinations 0.28 eV (22%) too high. In rev-vdW-DF2, 29 differences between them of over 0.2 eV (0.87 on average) were 58% off, and 86% had the right sign. So rev-vdW-DF2 missed our pass mark (0.2 eV and 25%, with differences under 50% off and 85% right in sign). RPBE met it. Trends between faces are barely tested. No measured case had a halogen, a precursor or a large ligand, or was on Mo or a silicide.", "A random 162 steps were searched again on PET-MAD alone, about three times as hard and from another seed. In rev-vdW-DF2 its top was over 0.1 eV lower (about 14% of a typical barrier) in 24, and that much higher in 11. Only 10 of the lower ones were converged saddles that lead to the products, and those were at most 0.5 eV lower.", "As a test of the program alone, VASP made r²SCAN+rVV10 single points on the same structures for 1099 steps of smaller fragments without spin. Its barriers differed from our DFT code's by a mean 0.004 eV (0.6% of their mean size), and by at most 0.03."], "outcome": "The top is a saddle that was converged on DFT's forces, with a negative curvature along its mode. DFT relaxations from its two sides gave the structures before and after it. Those could stop at 0.05 eV/Å, so either may be a shelf and no true minimum.", "top_above_the_reactants_eV": {"rev-vdW-DF2": 1.0, "r²SCAN+rVV10": 0.97, "optB88-vdW": 1.06, "RPBE": 1.26, "range": "0.29 eV, 27% of their mean size (0.09 eV without RPBE)"}, "reaction_energy_eV": {"rev-vdW-DF2": 0.42, "r²SCAN+rVV10": 0.38, "optB88-vdW": 0.47, "RPBE": 0.51, "range": "0.13 eV, 29% of their mean size (0.09 eV without RPBE)", "signs": "agree"}, "rates": {"about": "By transition-state theory, at kT/h over the highest in free energy of the top and the two sides, with no tunnelling, diffusion or count of equivalent paths. Where two fragments meet, a constant is per site, and is to be multiplied by both coverages. The adsorbate's atoms vibrate harmonically on a rigid slab, with imaginary modes and those under 50 cm⁻¹ raised to that, which understates the entropy of what is loosely bound.", "°C": [200, 300, 400], "forward": {"rev-vdW-DF2_zero_point_change_to_the_top_eV": -0.03, "rev-vdW-DF2_prefactor_over_the_top_at_300_°C_per_s": "1.3e+12", "log10_rate_constant_per_s": {"rev-vdW-DF2": [1.7, 3.6, 4.9], "r²SCAN+rVV10": [2.1, 3.8, 5.1], "optB88-vdW": [1.1, 3.0, 4.4], "RPBE": [-1.1, 1.3, 2.9], "range": [3.2, 2.5, 2.2], "range_without_RPBE": [1.0, 0.8, 0.7]}}, "backward": {"rev-vdW-DF2_zero_point_change_to_the_top_eV": 0.0, "rev-vdW-DF2_prefactor_over_the_top_at_300_°C_per_s": "1.8e+12", "log10_rate_constant_per_s": {"rev-vdW-DF2": [6.1, 7.2, 7.9], "r²SCAN+rVV10": [6.0, 7.1, 7.9], "optB88-vdW": [6.0, 7.1, 7.8], "RPBE": [4.3, 5.7, 6.6], "range": [1.8, 1.5, 1.3], "range_without_RPBE": [0.1, 0.1, 0.1]}}}, "in_rev-vdW-DF2": {"apart": {"SiF3*": "Si to 1 Ir", "F*": "F to 2 Ir", "SiF2*": "Si to 2 Ir"}, "along_the_path": {"before": {"eV_against_the_top_on_the_structures_mesh": -0.56, "parting_F1–Si2_Å": 1.64, "bonded": "Si to 2 Ir"}, "top": {"eV_against_the_top_on_the_structures_mesh": 0.0, "parting_F1–Si2_Å": 2.42, "bonded": "F to 1 Ir; Si to 2 Ir"}, "after": {"eV_against_the_top_on_the_structures_mesh": -0.05, "parting_F1–Si2_Å": 3.18, "bonded": "F to 1 Ir; Si to 2 Ir"}}, "at_the_top": {"bonds_to_the_slab_Å": {"F1–Ir(s)": [1.98], "Si2–Ir(s)": [2.38, 2.39]}, "own_bonds_Å": {"Si2–F3": 1.6, "Si2–F4": 1.6}, "bader_charge_e": 0.13, "bader_charges_e": {"F1": -0.6, "Si2": 2.43, "F3": -0.85, "F4": -0.84}, "work_function_eV": {"clean": 5.53, "with_it": 6.01}, "d_band_centre_of_the_bonded_atoms_when_clean_eV": -2.13, "largest_move_of_a_slab_atom_Å": 0.15, "wavenumbers_cm-1": "134i 60 86 138 166 197 209 246 357 494 811 867", "structure_Å": "F1 0.00 0.00 1.83; Si2 0.78 2.13 0.99; F3 -0.50 2.54 1.87; F4 1.94 1.84 2.06; Ir(s) -0.58 -0.65 0.06; Ir(s) 0.89 1.17 -1.20; Ir(s) 1.26 3.80 -0.64"}}, "run_times": ["a search for a fragment's poses with the learned potential PET-MAD (76 atoms): 353 s on 16 vCPUs (Intel Xeon).", "a search for a step's saddles with the learned potential PET-MAD (76 atoms): 1,103 s on 16 vCPUs (AMD EPYC).", "rev-vdW-DF2 search for a saddle and its ends in our DFT code, with the learned potential PET-MAD choosing the steps, 2 runs (76 atoms): 434 to 836 s each on 16 vCPUs (AMD EPYC).", "rev-vdW-DF2 relaxation of a slab in our DFT code (72 atoms): 37 s on 16 vCPUs (AMD EPYC).", "rev-vdW-DF2 single point on a slab in our DFT code, with a search for lower electronic states, 3 runs (72 to 76 atoms): 23 to 476 s each on 16 vCPUs (AMD EPYC).", "r²SCAN+rVV10 single point on a slab in our DFT code, with a search for lower electronic states, 2 runs (72 to 76 atoms): 120 to 214 s each on 16 vCPUs (AMD EPYC).", "optB88-vdW single point on a slab in our DFT code, with a search for lower electronic states, 2 runs (72 to 76 atoms): 48 to 76 s each on 16 vCPUs (AMD EPYC, Intel Xeon).", "RPBE single point on a slab in our DFT code, with a search for lower electronic states, 2 runs (72 to 76 atoms): 37 to 38 s each on 16 vCPUs (AMD EPYC).", "searches for saddles and their ends with a learned potential, and not DFT (76 atoms): 25 s on one shared H100.", "rev-vdW-DF2 force constants of an adsorbate by finite differences in our DFT code (76 atoms): 695 s on 16 vCPUs (Intel Xeon)."]}